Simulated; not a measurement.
{"formula": "V4CrAl3", "space_group": "Pmmm", "property": "orbital make-up of the electronic states", "method": {"name": "r²SCAN, with Löwdin's projections of the states", "program": "our DFT code", "known_error": "In our tests on 61 crystals, our DFT code and VASP agreed within 0.05 eV on a centre and 1 point on a share nine times in ten, but another choice of orbitals often changes a share by 10 to 60% of itself, and typically moves a centre by 0.1 eV, or by 0.3 for an early metal's d and 0.7 for a metal's p."}, "notes": ["Our DFT code projects the states on free atoms' orbitals, made orthogonal by Löwdin's method, and our own script averages over energy, so counts and shares are approximate.", "A shell's centre is the mean energy of the middle 80% of its filled states, over all its element's atoms, and its marks are the means around their 10% and 90% points. Its count includes its share of the bonds, so a formally empty shell has one too.", "Energies are from the Fermi level, and states are counted down to −17 eV. A shell may have gaps between its marks, so its centre is a mean and needn't be a level. Weight in a distant band can pull a mark far out, and the centre too.", "Densities of states are of both spins, and are converged to about 5%, except beside narrow peaks and in dips. Those at the Fermi level are averaged over about 0.1 eV, so beside a steep edge they take in its tail.", "The rest of the states lies in shells that aren't named, such as most elements' outer s, or in no orbital, as between the atoms. Most metals' empty p shells aren't projected on, so their neighbours' counts and shares take in part of that weight.", "The remaining notes are on the crystal's structure and ground state.", "r²SCAN puts the magnetic metals Cr, Fe and Co too low in energy beside many of their compounds, so one that has been made can seem unstable, most of all where that element is among its competing phases.", "r²SCAN can give a metal moments that are too large, or that the real one lacks, and can choose the wrong order.", "r²SCAN's large moments on V made several metals' volumes over 5% too large in our tests."], "structure": {"cell": {"a": 3.387, "b": 4.079, "c": 8.315}, "sites": [["V", "2q", 0, 0, 0.2483], ["V", "2t", 0.5, 0.5, 0.2574], ["Cr", "1b", 0.5, 0, 0], ["Al", "1d", 0.5, 0, 0.5], ["Al", "1e", 0, 0.5, 0], ["Al", "1g", 0, 0.5, 0.5]], "relaxed_in": "r²SCAN", "starting_structure": "a calculated one from the Alexandria database"}, "values": {"filled_shells": {"V 3d": {"electrons_per_atom": 4.0, "centre_eV": -1.4, "lower_mark_eV": -3.3, "upper_mark_eV": -0.3}, "Cr 3d": {"electrons_per_atom": 5.1, "centre_eV": -1.63, "lower_mark_eV": -3.2, "upper_mark_eV": -0.4}, "Al 3p": {"electrons_per_atom": 2.5, "centre_eV": -3.18, "lower_mark_eV": -6.8, "upper_mark_eV": -0.9}}, "states_at_the_fermi_level_per_eV_per_atom": 0.63, "mean_states_per_eV_per_atom_in_ranges_from_the_fermi_level": {"−1.5 to 0 eV": 1.18, "−0.3 to 0 eV": 0.85, "0 to 0.3 eV": 0.44, "0 to 1.5 eV": 0.52}, "shares_at_the_fermi_level_percent": {"V 3d": 64, "Cr 3d": 17, "Al 3p": 9, "the rest": 10}, "states_at_the_fermi_level_per_eV_per_atom_of_its_element": {"V 3d": 0.8, "Cr 3d": 0.83, "Al 3p": 0.16}}, "ground_state": {"method": "r²SCAN", "program": "our DFT code", "energy_above_hull_meV_per_atom": 81, "magnetic_order": "antiferromagnetic"}, "notes_on_the_results": {"notes": ["Within 1.5 eV of the Fermi level the density of states, per eV and atom and averaged over about 0.1 eV, is highest (1.89) at −1.10 eV. It stays above half of that from −1.38 to −0.23 eV. Within 1.5 eV of the Fermi level it is lowest (0.29) at +0.45 eV."]}, "run_times": {"this_property": ["Our DFT code, r²SCAN single point with density of states (16 atoms, 297 k-points, 1,216-point k-mesh for the density of states, spin-polarised): 2.3 min on 16 vCPUs (Intel Xeon)."]}}